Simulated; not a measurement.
{"formula": "CaCo2SiC", "space_group": "Cmcm", "property": "relaxed structure and formation energy", "method": {"name": "r²SCAN", "program": "dft", "known_error": "On alloys and other crystals with few anions or none in our tests, it missed measured formation enthalpies by 0.05 eV per atom and volumes by 1.5% on average. Its competing phases and elements may have used any of our builds. Put on one zero, their energies agreed within 0.13 meV per atom in nine of ten, but about one magnetic run in fifty ended in another state."}, "notes": ["A learned potential took the relaxation's first steps, and DFT finished it. No distortion of lower symmetry was looked for, except any that an order of spins or orbitals brings, so the crystal may be unstable against one.", "The hull is built from a list of measured and predicted phases of these elements, in the same method. Most of those were relaxed by a learned potential and then loosely by DFT, which in a few left the potential's cell as it was.", "In our tests the cohesive energies of 22 transition metals missed by 0.4 eV per atom on average, and a compound carries its elements' errors in proportion.", "The states at the Fermi level are averaged over about 0.1 eV.", "Our list of phases has no other structure of this formula, so none was compared.", "r²SCAN puts the magnetic metals Cr, Fe and Co too low in energy beside many of their compounds, so one that has been made can seem unstable, most of all where that element is among its competing phases. In our tests, the formation energies of CoSb, Co₂P, Zr₂Co, HfCo₂, FeGe, FeSi and Cr₃Si lay about 0.1 to 0.2 eV per atom above measured ones, but those of Pt's alloys with Cr or Fe (CrPt₃, FePt, FePt₃ and Fe₃Pt) lay about as far below."], "structure": {"cell": {"a": 3.779, "b": 10.275, "c": 6.653}, "sites": [["Ca", "4c", 0, 0.4484, 0.25], ["Co", "8f", 0, 0.1634, 0.0584], ["Si", "4c", 0, 0.7282, 0.25], ["C", "4a", 0, 0, 0]], "relaxed_in": "r²SCAN", "before_relaxation": {"source": "a calculated one from the Alexandria database", "space_group": "Cmcm", "cell": {"a": 3.797, "b": 10.386, "c": 6.713}, "sites": [["Ca", "4c", 0, 0.4488, 0.25], ["Co", "8f", 0, 0.1635, 0.0588], ["Si", "4c", 0, 0.7287, 0.25], ["C", "4a", 0, 0, 0]]}}, "values": {"formation_energy_eV_per_atom": -0.286, "energy_above_hull_meV_per_atom": 57, "cohesive_energy_eV_per_atom": 5.05, "band_gap_eV": 0.0, "states_at_fermi_level_per_eV_per_atom": 0.44, "unenhanced_sommerfeld_coefficient_mJ_per_K2_per_mol_of_atoms": 1.03, "density_g_per_cm3": 5.09, "volume_Å3_per_atom": 12.92, "magnetic_order": "none", "dimensions_of_bonding": 3, "is_polar": false, "nearest_neighbours_Å": {"Co–C": 1.72, "Co–Si": 2.33, "Ca–C": 2.57}, "neighbours": {"Ca": "4 C at 2.57 Å, 3 Si (1 at 2.88 and 2 at 2.95 Å) and 10 Co (4 at 3.02, 4 at 3.17 and 2 at 3.19 Å)", "Co": "1 C at 1.72 Å, 3 Si (1 at 2.33 and 2 at 2.37 Å), 3 Co (1 at 2.55 and 2 at 2.71 Å) and 5 Ca (2 at 3.02, 2 at 3.17 and 1 at 3.19 Å)", "Si": "6 Co (2 at 2.33 and 4 at 2.37 Å) and 3 Ca (1 at 2.88 and 2 at 2.95 Å)", "C": "2 Co at 1.72 Å (180° apart) and 4 Ca at 2.57 Å [CCo₂Ca₄ octahedron, uneven bonds, angles 85 to 95°]"}, "shortest_distances_of_other_pairs_Å": {"Ca–Ca": 3.49, "Si–Si": 3.78}, "lowest_mixture_of_other_formulas": [{"formula": "CaCo2Si2", "space_group": "I4/mmm", "share_of_atoms": 0.5, "formation_energy_eV_per_atom": -0.547, "structure_is_from": "the Materials Project"}, {"formula": "Ca2C3", "space_group": "C2/m", "share_of_atoms": 0.25, "formation_energy_eV_per_atom": -0.28, "structure_is_from": "our own calculations"}, {"formula": "Co", "share_of_atoms": 0.2}, {"formula": "C", "share_of_atoms": 0.05}], "energy_above_that_mixture_meV_per_atom": 57}, "notes_on_the_results": {"notes": ["Through its 4 C, Ca shares edges with 4 Ca, and corners with 4 Ca (Ca–C–Ca 180°). That count leaves out Co and Si.", "The formation energy is relative to fcc Ca, ferromagnetic fcc Co (lower in r²SCAN than its usual form), diamond Si and graphite.", "No lower state came from starting with parallel or opposed spins."]}, "run_times": {"relaxation_and_ground_state": ["The learned potential PET-OMat, first guess at the structure, which DFT may not use (10 atoms): 8 s on 4 vCPUs (Intel Xeon).", "r²SCAN single point, 8 runs (10 atoms): from 11 s (72 k-points, spin-polarised) to 32 s (240 k-points, spin-polarised, light settings) on 4 vCPUs, summing to 2.7 min.", "r²SCAN single point, 3 runs (spin-polarised, light settings): from 8 s (10 atoms, 240 k-points) to 13 s (20 atoms, 120 k-points) on 16 vCPUs (AMD EPYC), summing to 32 s.", "r²SCAN relaxation (10 atoms, 300 k-points, 5 steps): 12 s on 16 vCPUs (AMD EPYC).", "r²SCAN single point with band energies (10 atoms, 384 k-points, bands at 301 k-points): 10 s on 16 vCPUs (AMD EPYC).", "Together these used 26 vCPU-minutes."]}}